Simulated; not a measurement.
{"formula": "PbZrO3", "space_group": "Imma", "property": "Bader charges", "method": {"name": "r²SCAN, with Bader's analysis of the density", "program": "our DFT code", "known_error": "In our tests on over 100 crystals, our DFT code's and VASP's mean charges of an element differed by 0.01 e in the median, and by about 0.3 e at most, in perchlorates, where our DFT code's match a calculation with all the electrons."}, "notes": ["A Bader charge is not an oxidation state: in a salt it's usually smaller, and in an alloy it also counts how the atoms share the space.", "Our own script averages the atoms' charges, and gives any maximum of the density on a bond between two like atoms of a non-metal or metalloid to those atoms.", "The values leave out spin–orbit coupling.", "The remaining notes are on the crystal's structure and ground state.", "The gap in r²SCAN is typically 20 to 30% too narrow, by our tests.", "With spin–orbit coupling a gap in r²SCAN is usually too narrow, so it needn't be nearer the real one than the gap without."], "caution": "The crystal's structure or ground state is in some doubt; see the notes after the results.", "values": {"mean_charges_e": {"Pb": 1.39, "Zr": 2.67, "O": -1.35}, "mean_basin_volumes_Å3": {"Pb": 20.3, "Zr": 9.9, "O": 13.5}}, "structure": {"cell": {"a": 5.857, "b": 8.196, "c": 5.897}, "sites": [["Pb", "4e", 0, 0.25, 0.481], ["Zr", "4a", 0, 0, 0], ["O", "4e", 0, 0.25, 0.9249], ["O", "8g", 0.25, 0.0455, 0.25]], "relaxed_in": "r²SCAN", "starting_structure": "a calculated one from the Open Quantum Materials Database"}, "ground_state": {"method": "r²SCAN", "program": "our DFT code", "energy_above_hull_meV_per_atom": 47, "magnetic_order": "none"}, "notes_on_the_results": {"notes": ["The remaining notes are on the crystal's structure and ground state.", "Another structure of this formula, a measured one (COD 2003071) in space group Pbam, lies 13 meV per atom below the crystal."]}, "run_times": {"this_property": ["Our DFT code, r²SCAN single point with Bader charges (10 atoms, 300 k-points): 8 s on 4 vCPUs (AMD EPYC)."]}}